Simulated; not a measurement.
{"formula": "CsNpCuPo3", "space_group": "Cmcm", "property": "Bader charges", "method": {"name": "r²SCAN+rVV10, with Bader's analysis of the density", "program": "our DFT code", "known_error": "In our tests on over 100 crystals, our DFT code's and VASP's mean charges of an element differed by 0.01 e in the median, and by about 0.3 e at most, in perchlorates, where our DFT code's match a calculation with all the electrons."}, "notes": ["Sites are numbered by element in the order of the structure's list, and are given only where an element's atoms differ by 0.05 e or more.", "A Bader charge is not an oxidation state: in a salt it's usually smaller, and in an alloy it also counts how the atoms share the space.", "Our own script averages the atoms' charges, and gives any maximum of the density on a bond between two like atoms of a non-metal or metalloid to those atoms.", "Electrons between the atoms, as in an electride, count as an atom's unless the density has a maximum there.", "The values leave out spin–orbit coupling.", "The remaining notes are on the crystal's structure and ground state.", "Nearly all the compounds of Po from which the hull is built are copies of like elements' compounds, so a missing competing phase is likelier than usual.", "A partly filled 5f shell has several states in r²SCAN, and a calculation can end in one that is up to 0.1 eV per atom above the lowest, with another gap and another ranking of the magnetic orders. In our tests, r²SCAN's volumes for metals with moments on uranium, plutonium or americium ran from 6% too small to 15% too large.", "The ground state's moments on neptunium are the spins alone, without the orbital moments that spin–orbit coupling brings. The real moments on neptunium, and their order, may be quite different, and in many such metals they vanish.", "DFT can miss strong correlation in the 5f bands of neptunium, so the real states at the Fermi level may be quite different.", "r²SCAN+rVV10 can give a metal moments that are too large, or that the real one lacks, and can choose the wrong order."], "structure": {"cell": {"a": 4.436, "b": 16.849, "c": 11.814}, "sites": [["Cs", "4c", 0, 0.2577, 0.25], ["Np", "4a", 0, 0, 0], ["Cu", "4c", 0, 0.538, 0.25], ["Po", "4c", 0, 0.9426, 0.25], ["Po", "8f", 0, 0.3727, 0.559]], "relaxed_in": "r²SCAN+rVV10", "starting_structure": "a calculated one, made by putting other elements into a structure from the Materials Project or the Crystallography Open Database, with its cell estimated from like compounds, by learned potentials and a fit to DFT's volumes"}, "values": {"mean_charges_e": {"Cs": 0.75, "Np": 1.56, "Cu": 0.1, "Po": -0.8}, "charges_of_unlike_sites_e": {"Po1": -0.73, "Po2": -0.84}, "mean_basin_volumes_Å3": {"Cs": 38.7, "Np": 23.4, "Cu": 17.9, "Po": 46.9}}, "ground_state": {"method": "r²SCAN+rVV10", "program": "our DFT code", "energy_above_hull_meV_per_atom": 48, "magnetic_order": "antiferromagnetic"}, "notes_on_the_results": {"notes": ["The remaining notes are on the crystal's structure and ground state.", "Two compounds that might be among its lowest competing phases, Np₅Po₃ (structure by analogy, space group P6_3/mcm, with 16 atoms in its primitive cell) and Np₂Po₃ (structure by analogy, space group I-42d, with 40 atoms in its primitive cell), went uncalculated, so the energy above the hull may be too low."]}, "run_times": {"this_property": ["Our DFT code, r²SCAN+rVV10 single point with Bader charges (24 atoms, 120 k-points, spin-polarised): 5.0 min on 16 vCPUs (Intel Xeon)."]}}